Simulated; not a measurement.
{"formula": "Sr2Ni3IrSn4", "space_group": "P-4m2", "property": "orbital make-up of the electronic states", "method": {"name": "r²SCAN, with Löwdin's projections of the states", "program": "our DFT code", "known_error": "In our tests on 61 crystals, our DFT code and VASP agreed within 0.05 eV on a centre and 1 point on a share nine times in ten, but another choice of orbitals often changes a share by 10 to 60% of itself, and typically moves a centre by 0.1 eV, or by 0.3 for an early metal's d and 0.7 for a metal's p."}, "notes": ["Our DFT code projects the states on free atoms' orbitals, made orthogonal by Löwdin's method, and our own script averages over energy, so counts and shares are approximate.", "A shell's centre is the mean energy of the middle 80% of its filled states, over all its element's atoms, and its marks are the means around their 10% and 90% points. Its count includes its share of the bonds, so a formally empty shell has one too.", "Energies are from the Fermi level, and states are counted down to −12 eV, or −17 for Sn 5s and Sn 5p. A shell may have gaps between its marks, so its centre is a mean and needn't be a level. Weight in a distant band can pull a mark far out, and the centre too.", "Densities of states are of both spins, and are converged to about 5%, except beside narrow peaks and in dips. Those at the Fermi level are averaged over about 0.1 eV, so beside a steep edge they take in its tail.", "The rest of the states lies in shells that aren't named, such as most elements' outer s, or in no orbital, as between the atoms. Most metals' empty p shells aren't projected on, so their neighbours' counts and shares take in part of that weight.", "The empty d shell of Sr is projected on for the shares, and not for the counts.", "The d shell of Sr is wide enough to take in part of the neighbours' states, so its weight at the Fermi level can be too high.", "These states are calculated without spin–orbit coupling, which would split Ir 5d and Sn 5p."], "caution": "The crystal's structure or ground state is in some doubt; see the notes after the results.", "values": {"filled_shells": {"Ni 3d": {"electrons_per_atom": 9.0, "centre_eV": -1.71, "lower_mark_eV": -2.8, "upper_mark_eV": -0.9}, "Ir 5d": {"electrons_per_atom": 8.3, "centre_eV": -2.58, "lower_mark_eV": -4.2, "upper_mark_eV": -1.1}, "Sn 5s": {"electrons_per_atom": 1.5, "centre_eV": -7.68, "lower_mark_eV": -9.6, "upper_mark_eV": -3.1}, "Sn 5p": {"electrons_per_atom": 3.1, "centre_eV": -2.96, "lower_mark_eV": -5.7, "upper_mark_eV": -0.6}}, "states_at_the_fermi_level_per_eV_per_atom": 0.46, "mean_states_per_eV_per_atom_in_ranges_from_the_fermi_level": {"−1.5 to 0 eV": 0.92, "−0.3 to 0 eV": 0.54, "0 to 0.3 eV": 0.48, "0 to 1.5 eV": 0.44}, "shares_at_the_fermi_level_percent": {"Sn 5p": 33, "Ni 3d": 30, "Sr 4d": 17, "Ir 5d": 11, "Sn 5s": 3, "the rest": 8}, "states_at_the_fermi_level_per_eV_per_atom_of_its_element": {"Sr 4d": 0.38, "Ni 3d": 0.46, "Ir 5d": 0.49, "Sn 5s": 0.031, "Sn 5p": 0.37}}, "structure": {"cell": {"a": 4.439, "c": 10.671}, "sites": [["Sr", "2g", 0, 0.5, 0.2477], ["Ni", "1a", 0, 0, 0], ["Ni", "2g", 0, 0.5, 0.6268], ["Ir", "1b", 0.5, 0.5, 0], ["Sn", "1c", 0.5, 0.5, 0.5], ["Sn", "1d", 0, 0, 0.5], ["Sn", "2g", 0, 0.5, 0.8691]], "relaxed_in": "r²SCAN", "starting_structure": "a calculated one from the Alexandria database"}, "ground_state": {"method": "r²SCAN", "program": "our DFT code", "energy_above_hull_meV_per_atom": 31, "magnetic_order": "ferromagnetic", "kind_of_order_is_decided_in_this_method": false}, "notes_on_the_results": {"notes": ["Within 1.5 eV of the Fermi level the density of states, per eV and atom and averaged over about 0.1 eV, is highest (3.62) at the lower end of that range. Within 1.5 eV of the Fermi level it is lowest (0.32) at +1.45 eV.", "The remaining notes are on the crystal's structure and ground state.", "The magnetic order is undecided, since the lowest states are too close to rank with confidence. DFT often gives a metal weak moments that the real one lacks, so this one's may not be real."]}, "run_times": {"this_property": ["Our DFT code, r²SCAN single point with density of states, 2 runs (10 atoms, 256 k-points, 1,350-point k-mesh for the density of states, spin-polarised): 93 to 99 s each on 16 vCPUs (AMD EPYC).", "Of these, the runs added for the analysis of the shells (methods run: r²SCAN) used 25 vCPU-minutes.", "Of these, the runs added for the analysis of the Fermi level (methods run: r²SCAN) used 26 vCPU-minutes.", "A calculation may also rest on runs that weren't added for it."]}}